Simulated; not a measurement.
{"formula": "NbO2", "space_group": "I4_1/a", "property": "point defect", "of": {"defect": "Nb vacancy"}, "method": {"name": "r²SCAN supercell at one k-point, searched from several starting structures in PBEsol, corrected for its size, and set against HSE06's band edges", "program": "VASP 6.6.1, with our DFT code for the band edges and the permittivity, and pydefect 0.10.1 for the correction"}, "notes": ["Charges from +3 to −1 were calculated, in a supercell of 72 atoms whose images lie 9.7 Å apart. There, at one mean-value k-point, away from Γ, VASP relaxed 15 defect structures with PBEsol, and then, with r²SCAN, the best at each charge that the defect held. A relaxation stops, often at its first step in the second functional, once it is predicted to gain under 4 meV more in the first or 8 meV in the second, and that gain is counted. One that runs out of steps may have up to 50 meV left. The size correction (after Kumagai and Oba) uses a static permittivity of 21 to 32 by axis.", "The remaining notes are on the crystal's structure and ground state.", "A crystal with this formula and space group has been made, but this one began from another, predicted structure, and needn't have the same arrangement of atoms."], "caution": "Some of these results are doubtful; see the notes after them.", "structure": {"origin_choice": 2, "cell": {"a": 9.688, "c": 5.991}, "sites": [["Nb", "16f", 0.0115, 0.0078, 0.2767], ["O", "16f", 0.1027, 0.4012, 0.0078], ["O", "16f", 0.1094, 0.3851, 0.4868]], "relaxed_in": "r²SCAN", "starting_structure": "a calculated one from the Open Quantum Materials Database"}, "values": {"host_band_gap_eV": 1.28, "stable_charges": null, "transition_levels": [{"charges": "+3/+2", "above_valence_band_eV": null, "below_conduction_band_eV": null}], "formation_energy_with_fermi_level_at_valence_band_top_eV": {"+3": -1.16, "+2": null}, "formation_energy_with_fermi_level_in_mid_gap_eV": 0.76, "growth_for_these_energies": {"favours_the_defect": "most", "chemical_potentials_from_elements_at_0_K_eV": {"Nb": -1.34}, "in_equilibrium_with": ["solid Nb₁₂O₂₉ from the Materials Project"]}, "opposite_growth": {"chemical_potentials_from_elements_at_0_K_eV": {"Nb": -0.73}, "in_equilibrium_with": ["solid Nb₂O₃ (structure by analogy)"], "adds_to_formation_energy_eV": 0.61}}, "ground_state": {"method": "r²SCAN", "program": "our DFT code", "energy_above_hull_meV_per_atom": 0, "magnetic_order": "none"}, "notes_on_the_results": {"notes": ["Aligned by the mean electrostatic potential, HSE06's valence-band top lies 0.45 eV below r²SCAN's, and its conduction-band bottom 0.33 eV above r²SCAN's, whose gap is 0.50 eV with the supercell's settings. Unless it is said below, a deep level stays put while those edges move, so its depth changes by that edge's shift.", "The level (+3/+2) isn't settled: at a charge of +2, the search for a trapped electron found only one that is spread over many atoms, whose depth this method can't give. Whatever that state's energy, the charges +3 and +1 cross 1.04 eV above the valence-band top and 0.24 eV below the conduction-band bottom.", "At a charge of +3, its 6 nearest O (at first 1.92 to 2.18 Å away) move by up to 0.3 Å outwards and 0.1 Å inwards. At a charge of −1, its 6 nearest O (at first 1.92 to 2.18 Å away) move by up to 0.3 Å outwards.", "At a charge of +1 it or the atoms near it can rearrange, but the best such structure that was found misses being stable by 0.20 eV where it comes nearest: its 6 nearest O (at first 1.92 to 2.18 Å away) move by up to 0.4 Å outwards.", "These further numbers aren't settled. A state at a charge of 0 isn't counted, since a carrier might trap itself more deeply. If it is counted, then by r²SCAN's own states, at +3, +1, 0 and −1, the metastable (+1/0) lies 0.40 eV below the conduction-band bottom, and (+3/−1) lies 0.34 eV below the conduction-band bottom.", "A separate search, for the crystal's doping limits, found this defect lower, with a formation energy at the valence-band top of 4.92 eV at a charge of −3. So which charges are stable isn't settled, nor is any level or energy that this undercuts. Whether a charge more negative than +2 is stable isn't known, since that turns on an energy that this method can't give.", "These numbers aren't settled, and are only for information. The charges that came out stable are +3 and −1. With the Fermi level at the valence-band top, the formation energy came out at 0.00 eV or less at a charge of +2, 0.92 eV at +1 and 2.61 eV at −1. A bound isn't a run's energy, but that of the next charge with a weakly bound carrier added. Counted from the valence-band top, the runs put the level (+3/−1) at 0.94 eV.", "O₂ is taken as no richer than at 1000 K and 1 bar, and all else is at 0 K. With the Fermi level less than 0.39 eV above the valence-band top its energy is below zero, so it would form until it had pushed the Fermi level back.", "The remaining notes are on the crystal's structure and ground state.", "At its size, the gap in r²SCAN is typically 20 to 40% too narrow, by our tests, and can be under half the real one."], "on_the_method": {"known_error": "This sort of defect wasn't checked systematically, but donors' levels deeper than 0.1 eV were 0.4 eV from measured ones on average, and anion vacancies' 0.6 eV; formation energies were 0.5 eV off for Schottky and Frenkel pairs, nearly all in halides, and a like calculation of neutral oxygen vacancies was 0.8 eV off."}}, "run_times": {"this_property": ["Our DFT code, r²SCAN single point (24 atoms, 32 k-points): 9 s on 4 vCPUs (AMD EPYC).", "Our DFT code, HSE06 single point with band energies (24 atoms, 81 k-points, bands at 2 k-points): 2.3 min on 16 vCPUs (AMD EPYC).", "Our DFT code, r²SCAN single point with band energies (24 atoms, 81 k-points, bands at 4 k-points): 13 s on 4 vCPUs (AMD EPYC).", "Our DFT code, r²SCAN DFPT Γ-point phonons, permittivity and Born charges with their ground state (24 atoms, 160 k-points, further k-points of its own for the field's response): 1.9 min on 16 vCPUs (AMD EPYC).", "pydefect, finite-size charge corrections, 15 runs: 2 to 3 s each on 4 vCPUs (AMD EPYC), summing to 34 s.", "Its runs, timed or not, include those on the perfect crystal, and any on an element, but not those behind its hull of competing phases."]}}